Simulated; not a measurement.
{"formula": "C2H8N5O3P", "space_group": "P2_1/c", "property": "spin–orbit splittings at the band edges", "method": {"name": "r²SCAN with spin–orbit coupling", "program": "dft", "known_error": "In our tests on 11 semiconductors with no atom heavier than tellurium, r²SCAN's split-off energies were typically 5% under the measured ones (in Carrier and Wei, arXiv:cond-mat/0403409), while its gaps are usually too narrow, and its spin splittings have had only one test against measurement (Sakano et al., arXiv:1205.3005)."}, "notes": ["The bands, and so the gap, were made self-consistent with spin–orbit coupling, with no atom moved.", "The crystal has an inversion, which with time reversal keeps every level twofold, so no band's spins are split.", "The remaining notes are on the crystal's structure and ground state.", "In a crystal of molecules, the gap in r²SCAN+rVV10 was typically 35 to 45% narrower than by G₀W₀ in our tests."], "values": {"r²SCAN_gap_without_the_coupling_eV": 4.47, "r²SCAN_gap_with_the_coupling_eV": 4.47, "valence_top_at": "Γ", "conduction_bottom_at": "Γ", "valence_spin_splitting_meV": 0, "valence_spin_splitting_coefficient_α_eV_Å": 0, "conduction_spin_splitting_meV": 0, "conduction_spin_splitting_coefficient_α_eV_Å": 0}, "structure": {"cell": {"a": 8.012, "b": 11.395, "c": 7.605, "beta": 94.99}, "sites": [["C", "4e", 0.0294, 0.0961, 0.2882], ["C", "4e", 0.1653, 0.5079, 0.3842], ["H", "4e", 0.1081, 0.2645, 0.3389], ["H", "4e", 0.1309, 0.569, 0.8783], ["H", "4e", 0.1486, 0.6961, 0.3799], ["H", "4e", 0.22, 0.1529, 0.4596], ["H", "4e", 0.3595, 0.0817, 0.9995], ["H", "4e", 0.3606, 0.5668, 0.5465], ["H", "4e", 0.4518, 0.6089, 0.1886], ["H", "4e", 0.4621, 0.1537, 0.7095], ["P", "4e", 0.4328, 0.6837, 0.0417], ["O", "4e", 0.2545, 0.6817, 0.9603], ["O", "4e", 0.443, 0.1246, 0.5831], ["O", "4e", 0.4979, 0.6955, 0.5973], ["N", "4e", 0.0378, 0.5193, 0.8117], ["N", "4e", 0.0832, 0.0768, 0.7979], ["N", "4e", 0.1001, 0.6159, 0.3353], ["N", "4e", 0.1255, 0.1772, 0.3695], ["N", "4e", 0.293, 0.0063, 0.0097]], "relaxed_in": "r²SCAN+rVV10", "starting_structure": "a measured one from the Crystallography Open Database"}, "ground_state": {"method": "r²SCAN+rVV10", "program": "dft", "energy_above_hull_meV_per_atom": 131, "magnetic_order": "none"}, "notes_on_the_results": {"notes": ["Without the coupling, neither edge is a threefold level that lies clear of the other bands, so no split-off energy is given."]}, "run_times": {"this_property": ["r²SCAN single point, 2 runs (76 atoms): 12 s (16 k-points) and 49 s (60 k-points) on 16 vCPUs (Intel Xeon).", "r²SCAN single point with band energies, 2 runs (76 atoms, 16 k-points): 22 s (bands at 5 k-points) and 34 s (bands at 63 k-points) on 16 vCPUs (Intel Xeon).", "r²SCAN+SOC single point with band energies (76 atoms, 16 k-points, with a search for the band edges over many further k-points): 39 s on 16 vCPUs (Intel Xeon).", "Together these used 42 vCPU-minutes."]}}